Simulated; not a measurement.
{"formula": "SrAgMnTe3", "space_group": "P2_1/m", "property": "band gap", "method": {"name": "HSE06, without phonons or spin–orbit coupling", "program": "dft", "known_error": "In our tests HSE06 left no gap in two magnets that are measured to have one of about 1 eV or more."}, "notes": ["The calculation keeps the crystal's symmetry, so it could miss a gap that needs orbitals or charges to order, or atoms to pair.", "The remaining notes are on the crystal's structure and ground state.", "r²SCAN+rVV10 can give a metal moments that are too large, or that the real one lacks, and can choose the wrong order."], "structure": {"cell": {"a": 8.185, "b": 4.324, "c": 9.764, "beta": 105.71}, "sites": [["Ag", "2e", 0.0782, 0.25, 0.0897], ["Sr", "2e", 0.2121, 0.25, 0.7675], ["Mn", "2e", 0.6787, 0.25, 0.6591], ["Te", "2e", 0.1037, 0.25, 0.3819], ["Te", "2e", 0.5613, 0.25, 0.3631], ["Te", "2e", 0.7137, 0.25, 0.9557]], "relaxed_in": "r²SCAN+rVV10", "starting_structure": "a calculated one from the Open Quantum Materials Database"}, "values": {"band_gap_eV": 0.0}, "ground_state": {"method": "r²SCAN+rVV10", "program": "dft", "energy_above_hull_meV_per_atom": 76, "band_gap_eV": 0.0, "band_gap_with_spin_orbit_eV": 0.0, "magnetic_order": "ferromagnetic"}, "notes_on_the_results": {"notes": ["It isn't counted as a half-metal in HSE06: the minority spin has a gap of 1.43 eV, but the Fermi level lies at or beyond its lower edge."]}, "run_times": {"this_property": ["HSE06 single point with band energies (12 atoms, 48 k-points, bands at 12 k-points, spin-polarised): 1.8 min on 16 vCPUs (AMD EPYC).", "HSE06 single point with band energies (12 atoms, 48 k-points, bands at 12 k-points, spin-polarised): 67 s on 32 vCPUs (AMD EPYC).", "PBEsol+U single point, 2 runs (12 atoms, 12 k-points, spin-polarised): 7 to 9 s each on 4 vCPUs (AMD EPYC).", "PBEsol+U search for the lowest filling of the orbitals (12 atoms, 12 k-points, spin-polarised, light settings): 9 s on 4 vCPUs (AMD EPYC).", "Together these used 67 vCPU-minutes."]}}